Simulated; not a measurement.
{"formula": "SrCaTeSe", "space_group": "R3m", "property": "self-trapping of a carrier as a small polaron", "of": {"carrier": "hole"}, "method": {"name": "r²SCAN+rVV10 supercell at one k-point, searched from several distortions in PBEsol, with the carrier's self-interaction avoided by taking its energy from an orbital of the distorted, neutral cell and its forces from a run with a twentieth of it, and corrected for the cell's size", "program": "VASP 6.6.1, with our DFT code for the permittivities, and pydefect 0.10.1 for the correction", "known_error": "In 34 cases in oxides and halides, of which only three were free holes, it agreed with measurement on whether a carrier traps itself."}, "notes": ["A starting distortion around a single atom was calculated for Te and Se, and for no other element.", "The values leave out spin–orbit coupling.", "The remaining notes are on the crystal's structure and ground state.", "The gap in r²SCAN+rVV10 is typically 20 to 30% too narrow, by our tests.", "With spin–orbit coupling a gap in r²SCAN+rVV10 is usually too narrow, so it needn't be nearer the real one than the gap without."], "values": {"trapping_energy_eV": 0.0}, "structure": {"cell": {"a": 4.442, "c": 21.86}, "sites": [["Sr", "3a", 0, 0, 0], ["Ca", "3a", 0, 0, 0.4895], ["Te", "3a", 0, 0, 0.2401], ["Se", "3a", 0, 0, 0.7486]], "relaxed_in": "r²SCAN+rVV10", "starting_structure": "a calculated one from the Alexandria database"}, "ground_state": {"method": "r²SCAN+rVV10", "program": "our DFT code", "energy_above_hull_meV_per_atom": 42, "magnetic_order": "none"}, "notes_on_the_results": {"notes": ["The supercell has 48 atoms, and its images lie 11.8 Å apart. In that cell, at one mean-value k-point, away from Γ, VASP relaxed three starting distortions with PBEsol, and then with r²SCAN+rVV10 the lowest that stayed localised and the likeliest that didn't. In r²SCAN+rVV10, at that k-point, the undistorted cell's highest filled orbital is 76% on Te and 17% on Se, counting only what lies within spheres about the atoms.", "No self-trapped hole was found. Held on a pair of Te that were 4.44 Å apart, it costs 0.25 eV more than a free hole at the valence-band top, and is on the verge of spreading out. So the trapping energy is given as 0. A large polaron, wider than the cell, isn't ruled out."]}, "run_times": {"this_property": ["Our DFT code, r²SCAN single point, 2 runs (4 atoms): 6 s (108 k-points) and 10 s (338 k-points) on 4 vCPUs (AMD EPYC).", "Our DFT code, r²SCAN single point with band energies, 2 runs (4 atoms, 108 k-points): 8 s (bands at 8 k-points) and 13 s (bands at 69 k-points) on 4 vCPUs (AMD EPYC).", "Our DFT code, r²SCAN DFPT Γ-point phonons, permittivity and Born charges with their ground state (4 atoms, 108 k-points, further k-points of its own for the field's response): 47 s on 4 vCPUs (AMD EPYC).", "pydefect, finite-size charge corrections, 3 runs: 2 to 3 s each on 4 vCPUs, summing to 7 s."]}}